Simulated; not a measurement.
{"formula": "C14H10ClNO6", "space_group": "P-1", "property": "effective masses", "method": {"name": "r²SCAN+rVV10 without spin–orbit coupling or phonons, as the bare bands' conductivity masses, averaged over each edge's carriers at 300 K", "program": "The DFT code and BoltzTraP2 26.3.1"}, "notes": ["A carrier's mass is the harmonic mean over directions.", "The distance to the next band is the least at one k-point, among the states within 0.1 eV of the edge.", "A density-of-states mass gives the effective density of states at 300 K, and can lie under the conductivity mass where a band isn't parabolic.", "Coordinates of k are in the reciprocal axes of the conventional cell.", "The remaining notes are on the crystal's structure and ground state.", "In a crystal of molecules, the gap in r²SCAN+rVV10 was typically 35 to 45% narrower than by G₀W₀ in our tests."], "values": {"electron_mass_mₑ": 6.2, "electron_masses_by_direction_mₑ": {"at 18° from the normal to the ac plane": 3.6, "at 13° from [011]": 7.4, "at 27° from a": 15}, "electron_density_of_states_mass_mₑ": 5.4, "effective_density_of_conduction_states_at_300_K_per_cm3": 3.1e+20, "conduction_bottom_at": "zone-boundary point k = (0.5, 0, 0)", "distance_to_the_next_conduction_band_eV": 0.06, "hole_mass_mₑ": 8.3, "hole_masses_by_direction_mₑ": {"at 9° from [1−10]": 4.1, "at 10° from [11−1]": 13, "at 15° from [111]": 27}, "hole_density_of_states_mass_mₑ": 6.6, "effective_density_of_valence_states_at_300_K_per_cm3": 4.3e+20, "valence_top_at": "zone-boundary point k = (0.5, 0, 0)", "distance_to_the_next_valence_band_eV": 0.0}, "structure": {"cell": {"a": 6.675, "b": 7.93, "c": 13.359, "alpha": 79.47, "beta": 88.56, "gamma": 66.54}, "sites": [["C", "2i", 0.0125, 0.0039, 0.1556], ["C", "2i", 0.0518, 0.7181, 0.6514], ["C", "2i", 0.0595, 0.5902, 0.7395], ["C", "2i", 0.0928, 0.874, 0.2456], ["C", "2i", 0.137, 0.0976, 0.1089], ["C", "2i", 0.214, 0.7854, 0.6285], ["C", "2i", 0.2461, 0.527, 0.8026], ["C", "2i", 0.3021, 0.8347, 0.2885], ["C", "2i", 0.3447, 0.0615, 0.1503], ["C", "2i", 0.3864, 0.6959, 0.3809], ["C", "2i", 0.3999, 0.7211, 0.6933], ["C", "2i", 0.4115, 0.5896, 0.7781], ["C", "2i", 0.4244, 0.9311, 0.2387], ["C", "2i", 0.4775, 0.6212, 0.0796], ["H", "2i", 0.0465, 0.7032, 0.3514], ["H", "2i", 0.0689, 0.4596, 0.244], ["H", "2i", 0.09, 0.7517, 0.9952], ["H", "2i", 0.1473, 0.9686, 0.8763], ["H", "2i", 0.1958, 0.8873, 0.5597], ["H", "2i", 0.2374, 0.3275, 0.9351], ["H", "2i", 0.3724, 0.4361, 0.5217], ["H", "2i", 0.4144, 0.1007, 0.7291], ["H", "2i", 0.4388, 0.1362, 0.1121], ["H", "2i", 0.4709, 0.2304, 0.3236], ["O", "2i", 0.0344, 0.211, 0.7113], ["O", "2i", 0.0622, 0.2277, 0.0225], ["O", "2i", 0.2803, 0.6064, 0.4243], ["O", "2i", 0.3577, 0.7215, 0.0059], ["O", "2i", 0.4196, 0.3317, 0.583], ["O", "2i", 0.4177, 0.5031, 0.1498], ["N", "2i", 0.3196, 0.3976, 0.8929], ["Cl", "2i", 0.1657, 0.2086, 0.4375]], "relaxed_in": "r²SCAN+rVV10", "starting_structure": "a measured one from the Crystallography Open Database"}, "ground_state": {"method": "r²SCAN+rVV10", "program": "dft", "energy_above_hull_meV_per_atom": 209, "magnetic_order": "none"}, "notes_on_the_results": {"on_the_method": {"known_error": "We have no test on crystals of molecules or on bands as narrow as its electrons' and holes', whose masses depend strongly on the functional, and whose real carriers often hop as small polarons."}}, "run_times": {"this_property": ["r²SCAN+rVV10 single point with band energies, 4 runs (64 atoms, 18 k-points): from 28 s (bands at 46 k-points) to 85 s (bands at 320 k-points) on 16 vCPUs, summing to 3.5 min.", "BoltzTraP2, band interpolation and Boltzmann transport (64 atoms, 8 bands, 298 irreducible k-points): 3 s on 4 vCPUs (Intel Xeon).", "Together these used 56 vCPU-minutes."]}}